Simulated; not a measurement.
{"formula": "YAl2", "space_group": "Fd-3m", "property": "relaxed structure and ground state", "method": {"name": "r²SCAN", "program": "dft", "in_general": "The crystal is relaxed with density functional theory in a plane-wave PAW code, using r²SCAN, a meta-GGA functional, with spin. DFT starts from a learned potential's guess (PET-MAD or PET-OMat) where that lies near the starting structure, and from the starting structure too where the guess goes far. A few collinear magnetic orders are tried wherever a moment survives, and the relaxation keeps the starting symmetry unless such an order lowers it. All this is at 0 K, for perfectly ordered crystals, without zero-point energy, spin–orbit coupling, a Hubbard U or long-range dispersion forces."}, "structure": {"origin_choice": 2, "cell": {"a": 7.855}, "sites": [["Y", "8a", 0.125, 0.125, 0.125], ["Al", "16d", 0.5, 0.5, 0.5]], "relaxed_in": "r²SCAN", "starting_structure": "a calculated one from the Materials Project", "before_relaxation": {"space_group": "Fd-3m", "origin_choice": 2, "cell": {"a": 7.849}, "sites": [["Y", "8a", 0.125, 0.125, 0.125], ["Al", "16d", 0.5, 0.5, 0.5]]}}, "values": {"volume_Å3_per_atom": 20.19, "density_g_per_cm3": 3.92, "formation_energy_eV_per_atom": -0.581, "cohesive_energy_eV_per_atom": 4.35, "band_gap_eV": 0.0, "magnetic_order": "none"}, "notes_on_the_results": {"notes": ["Relaxed YAl₂: space group Fd-3m, 6 atoms in the primitive cell, 20.19 Å³ per atom, 3.92 g/cm³", "Neighbours: Y has 12 Al at 3.26 Å and 4 Y at 3.40 Å. Al has 6 Al at 2.78 Å and 6 Y at 3.26 Å [icosahedron].", "Formation energy: −0.581 eV per atom, from hcp Y (space group P6_3/mmc, ferromagnetic in r²SCAN, unlike the real metal; the moments lower it by about 40 meV per atom) and fcc Al (space group Fm-3m).", "Cohesive energy: 4.35 eV per atom, from free atoms. The elements' own are Y 4.12, Al 3.59. The calculated values leave out spin–orbit coupling, which lowers the cohesive energy of this crystal by 0.01 eV per atom, to 4.34. That estimate has only the changes in the elements' own cohesive energies.", "Magnetism: no moments. No lower state came from starting with parallel or opposed spins.", "Band gap (r²SCAN): none, so it is a metal. The density of states at the Fermi level, averaged over about 0.1 eV, is 0.60 per eV per atom."]}, "run_times": {"this_calculation": ["r²SCAN single point, 9 runs (6 atoms): from 3 s (7×7×7 k-mesh, light settings) to 12 s (7×7×7 k-mesh, spin-polarised, light settings) on 4 vCPUs (Intel Xeon), summing to 47 s.", "r²SCAN single point, 3 runs (12 atoms, spin-polarised, light settings): from 6 s (256 k-points) to 7 s (216 k-points) on 16 vCPUs (Intel Xeon), summing to 19 s.", "r²SCAN relaxation (6 atoms, 7×7×7 k-mesh, 4 steps): 4 s on 4 vCPUs (Intel Xeon).", "r²SCAN single point with band energies (6 atoms, 7×7×7 k-mesh, bands at 72 k-points): 6 s on 4 vCPUs (Intel Xeon).", "Together these used 8.9 vCPU-minutes."]}}